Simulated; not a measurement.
{"formula": "Tl4ICl3", "space_group": "Cmmm", "property": "electric field gradients and quadrupole couplings", "method": {"name": "r²SCAN+rVV10", "program": "dft", "known_error": "In our tests on 74 crystals, 83 quadrupole couplings of various elements lay typically 10% from the measured ones, and within 25% four times in five, though small ones can be far off."}, "notes": ["The gradients are for atoms at rest. Vzz is the tensor's principal value of largest size. A coupling is the size of eQVzz/h, for the isotope's tabulated quadrupole moment Q (Stone, IAEA, INDC(NDS)-0833, 2021). A site's number counts its element's sites in the structure's order.", "Spin–orbit coupling is left out, which can move the gradients at and beside Tl and I. In our tests it moved some heavy elements' by next to nothing, and Bi's in Bi₂Se₃ by over half.", "We haven't compared a gradient at Tl1 and Tl2 with measurement, so the known error doesn't cover it.", "The remaining notes are on the crystal's structure and ground state.", "Without spin–orbit coupling, the gap in r²SCAN+rVV10 of a halide of Tl or Pb is typically about 10% too narrow.", "With spin–orbit coupling a gap in r²SCAN+rVV10 is usually too narrow, so it needn't be nearer the real one than the gap without."], "caution": "Some of these results are doubtful; see the notes after them.", "values": {"sites": {"Tl1": {"Vzz_1e21_V_per_m2": 6.49, "asymmetry": 0.1}, "Tl2": {"Vzz_1e21_V_per_m2": -6.24, "asymmetry": 0.11}, "I": {"Vzz_1e21_V_per_m2": 1.79, "asymmetry": 0.84, "isotope": "127I", "quadrupole_coupling_size_MHz": 29.7, "highest_NQR_line_MHz": 8.07}, "Cl1": {"Vzz_1e21_V_per_m2": 0.53, "asymmetry": 0.84, "Vzz_axis": "along c", "isotope": "35Cl", "quadrupole_coupling_size_MHz": 1.05, "highest_NQR_line_MHz": 0.585}, "Cl2": {"Vzz_1e21_V_per_m2": -0.78, "asymmetry": 0.68, "Vzz_axis": "at 60° to its shortest bond (to Tl)", "isotope": "35Cl", "quadrupole_coupling_size_MHz": 1.53, "highest_NQR_line_MHz": 0.823}}}, "structure": {"cell": {"a": 9.13, "b": 13.045, "c": 4.651}, "sites": [["Tl", "4g", 0.229, 0, 0], ["Tl", "4j", 0, 0.2402, 0.5], ["I", "2c", 0.5, 0, 0.5], ["Cl", "2d", 0, 0, 0.5], ["Cl", "4e", 0.25, 0.25, 0]], "relaxed_in": "r²SCAN+rVV10", "starting_structure": "a calculated one from the Alexandria database"}, "ground_state": {"method": "r²SCAN+rVV10", "program": "dft", "energy_above_hull_meV_per_atom": 50, "magnetic_order": "none"}, "notes_on_the_results": {"notes": ["By Löwdin's projections, Cl1's p orbital along the axis of Vzz holds 1.80 electrons, and the two across it 1.81 each on average; Cl2's p orbital along the axis of Vzz holds 1.83 electrons, and the two across it 1.82 each on average. These counts move charge from anions to cations, so they compare only between sites with like neighbours, and to about 0.03 electron. In our tests an imbalance of under 0.2 electron followed the gradient poorly.", "Where the asymmetry is near 1, Vzz's sign and axis say little."]}, "run_times": {"this_property": ["r²SCAN+rVV10 single point with electric field gradients (8 atoms, 128 k-points): 12 s on 4 vCPUs (AMD EPYC).", "r²SCAN+rVV10 single point (8 atoms, 128 k-points): 38 s on 4 vCPUs (Intel Xeon).", "Together these used 3.3 vCPU-minutes."]}}